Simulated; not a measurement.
{"material": "amorphous SiO₂/largely crystalline HfO₂ with an oxide layer of 75% Po and 25% Ra", "family": "dipole layers between amorphous silica and largely crystalline hafnia", "design": {"dopant": "Ra", "codopant": "Po", "share": 75}, "added_cations_1e14_per_cm2": {"Po": 5.44, "Ra": 1.81}, "method": "Learned potentials made this structure. NEP89 quenched the two films, and PET-MAD relaxed them, and then, with every mass set to 25 u, melted the middle of the stack at 5000 K, held it at 3200 K for 4.5 ps, cooled it to 1400 K in 9 ps and then to 100 K, and relaxed it. r²SCAN at 500 eV (PAW, Γ point, dipole correction) then relaxed it for up to 12 steps, towards 0.12 eV/Å. Atoms tagged 0 stayed where the potentials put them, and those tagged 2 moved as one body. The undoped stacks' and crystalline oxides' values were calculated beforehand in the DFT code, with the same PAW files. A threshold shift is the vacuum step of a blank, which is the same stack with a layer of HfO₂, less this stack's.", "check_against_measurements": "This method missed its check: for six elements, differences between mean shifts were 0.32 V off, where 0.25 was allowed and predicting no change gives 0.44. That supports a large change's direction, and not its size. The other quantities are unchecked. No measured shift was compared for Po. No measured shift was compared for Ra.", "limits": "There is no silicon channel, gate metal or fixed charge, and the layer was put at the interface by hand. The potentials have no explicit long-range electrostatics. PET-MAD's energies favour large dipoles more than r²SCAN's do, so it probably exaggerates differences between layers. The slab's free faces can set its gap. The melt's height is fixed by an assumed volume for each oxide, which the added thickness mostly repeats.", "note": "This is one small glass. Its step scatters from glass to glass by 0.6 to 1.2 V, depending on the layer, so only the mean of many is a prediction. A state's shares are as the DFT code divides it among the atoms, and another division would give other shares.", "zero_of_the_shifts": "The blank only adds HfO₂ to HfO₂, which should shift nothing, yet its vacuum step lies 0.26 ± 0.05 V from that of the stack with no layer, for an unknown cause. So the zero of these shifts is unsure by about that much, and those from the blank were mostly more negative than the measured ones.", "threshold_shift_of_all_cells_V": {"mean": -1.266, "standard_error": 0.074, "cells": 126, "mean_from_the_stack_with_no_layer": -0.997}, "r2SCAN": {"vacuum_step_hafnia_less_silica_eV": 0.503, "slab_gap_eV": 2.554, "highest_filled_state_shares": {"O": 0.95, "Si": 0.0, "Hf": 0.05, "Ra": 0.0, "Po": 0.0}, "lowest_empty_state_shares": {"O": 0.5, "Si": 0.02, "Hf": 0.01, "Ra": 0.01, "Po": 0.45}, "threshold_shift_V": -1.271, "largest_force_left_eV_per_angstrom": 0.531, "dopants": {"Po": {"effective_coordination_number": 3.55, "oxygen_bond_angstrom": 2.068, "share_of_its_oxygens_on_Si": 0.2, "share_of_its_oxygens_on_Hf": 0.8}, "Ra": {"effective_coordination_number": 7.28, "oxygen_bond_angstrom": 2.874, "share_of_its_oxygens_on_Si": 0.0, "share_of_its_oxygens_on_Hf": 0.94}}, "Si_O_Si_bridges": 45, "oxygens_on_one_Si": 7, "O_O_bonds": 0}, "structure_from_the_learned_potentials": {"cell_angstrom": [10.5, 10.5, 30.0], "elements": "O Si Si O O Si Si O O Si O O O O O O Si Si O O O O O Si O O O O O Si O O Si Si Si O O O O O Si O Si O O Si O Si O O O O O O Si Si Si O Si O Si O O O O O Si Si Si O O O O O Hf O O O O O Hf O Hf O Hf O O O O Hf O O O O O Hf O Hf Hf O Hf O O Hf Hf O O O O Hf O O Hf O O Hf Hf O Hf Hf O Hf Hf O O O Hf O O O O Hf O Hf O O Hf Hf O O O O O O O Ra O O O O Po O Po O O O Po Po Po Ra O Po O O O O", "tags": "1000100101101101111100110000111110100111001011001001100111001011001001112222122121212212112222211222212112121122122112121111112121122112221111111111111111111111111111", "positions_angstrom": [[1.926, 3.07, 11.067], [0.858, 0.258, 6.69], [0.683, 7.931, 6.342], [0.767, 7.976, 7.972], [6.959, 9.9, 16.53], [5.648, 7.048, 6.597], [1.409, 3.101, 6.755], [6.281, 5.268, 12.296], [6.904, 7.275, 5.544], [2.5, 2.136, 12.288], [10.061, 10.423, 11.815], [8.52, 2.298, 8.217], [2.055, 0.536, 12.276], [0.144, 1.694, 9.982], [2.857, 6.079, 8.062], [2.006, 2.683, 13.704], [0.889, 6.884, 12.005], [5.214, 1.146, 11.378], [8.642, 4.554, 11.522], [1.659, 9.239, 10.444], [10.346, 3.455, 6.497], [1.143, 9.414, 5.808], [3.992, 6.491, 12.885], [9.615, 0.541, 10.332], [4.306, 6.373, 5.941], [8.108, 4.556, 6.996], [7.948, 8.412, 7.629], [8.141, 2.042, 5.744], [5.607, 7.691, 11.333], [7.334, 2.362, 9.447], [0.017, 4.41, 9.783], [2.03, 6.522, 10.815], [5.08, 6.143, 11.729], [8.178, 8.204, 6.008], [4.956, 8.807, 10.312], [1.36, 10.481, 8.213], [1.685, 6.778, 5.814], [5.876, 1.776, 10.002], [6.315, 9.346, 9.602], [1.214, 8.42, 12.677], [8.206, 0.493, 6.298], [6.148, 6.028, 7.745], [7.064, 1.597, 14.074], [6.993, 0.261, 7.393], [4.087, 2.124, 11.97], [1.099, 9.83, 11.87], [1.627, 2.932, 8.342], [8.802, 3.104, 6.821], [9.822, 9.699, 9.436], [5.395, 8.51, 7.326], [6.852, 3.969, 9.247], [8.187, 1.298, 10.437], [3.805, 8.025, 9.511], [9.749, 0.4, 6.812], [2.838, 5.842, 6.468], [0.937, 3.069, 9.797], [9.422, 5.445, 10.414], [10.085, 6.798, 11.004], [6.639, 9.308, 8.061], [1.596, 1.596, 6.122], [7.628, 4.469, 12.801], [2.412, 4.269, 6.182], [4.484, 10.171, 11.039], [6.188, 0.774, 12.618], [9.667, 7.594, 5.819], [8.064, 9.692, 5.303], [3.179, 6.494, 9.64], [0.899, 9.18, 9.063], [7.376, 5.182, 8.313], [8.424, 5.983, 9.246], [7.235, 2.928, 13.081], [4.373, 5.611, 10.356], [4.641, 6.529, 22.886], [4.31, 8.278, 24.696], [3.162, 10.029, 24.271], [7.119, 4.779, 24.65], [1.091, 4.689, 21.043], [9.564, 8.282, 24.694], [7.162, 10.032, 22.691], [3.553, 5.848, 19.622], [0.498, 1.279, 23.164], [8.597, 7.748, 13.233], [5.755, 4.778, 23.172], [5.759, 0.173, 18.759], [3.165, 3.028, 24.268], [1.867, 4.784, 24.647], [7.977, 1.83, 19.949], [7.168, 6.523, 22.689], [6.024, 2.986, 18.084], [5.273, 1.041, 17.038], [4.638, 3.029, 22.877], [4.636, 10.032, 22.886], [9.889, 6.532, 22.881], [1.866, 1.279, 24.637], [9.563, 4.784, 24.697], [2.05, 9.933, 20.587], [5.947, 8.453, 21.016], [8.418, 6.529, 24.274], [5.753, 1.281, 23.175], [9.561, 1.275, 24.692], [8.416, 3.03, 24.279], [6.009, 8.571, 13.92], [1.913, 3.033, 22.684], [2.192, 2.767, 20.599], [4.873, 7.38, 19.649], [7.168, 3.029, 22.692], [8.007, 0.113, 13.956], [9.889, 3.033, 22.888], [0.552, 1.204, 20.993], [9.461, 6.703, 14.768], [9.882, 10.029, 22.876], [7.122, 8.279, 24.642], [8.929, 10.393, 15.906], [1.913, 10.026, 22.683], [1.917, 6.528, 22.684], [0.472, 4.672, 17.632], [9.62, 0.868, 19.513], [4.307, 1.283, 24.696], [6.762, 10.241, 20.369], [3.165, 6.528, 24.272], [1.181, 2.782, 18.785], [6.223, 2.975, 20.183], [1.818, 6.523, 20.531], [3.657, 2.458, 17.3], [0.615, 6.324, 18.936], [8.36, 5.029, 14.111], [0.503, 4.783, 23.169], [4.348, 8.079, 17.913], [1.869, 8.281, 24.641], [9.626, 0.714, 17.555], [0.681, 8.227, 21.037], [8.416, 10.028, 24.273], [7.119, 1.283, 24.651], [4.066, 4.324, 18.152], [8.674, 9.717, 19.959], [4.309, 4.775, 24.691], [0.502, 8.282, 23.166], [5.751, 8.28, 23.172], [3.117, 1.032, 20.665], [5.742, 1.299, 21.151], [6.749, 7.689, 18.66], [9.691, 8.57, 15.663], [3.546, 0.044, 16.678], [3.193, 8.277, 20.39], [5.85, 1.594, 15.158], [8.58, 6.775, 20.222], [4.025, 3.328, 19.916], [8.333, 1.997, 15.232], [1.384, 10.317, 18.708], [0.525, 6.131, 13.362], [10.4, 2.555, 14.363], [8.814, 4.532, 18.112], [6.12, 7.91, 16.722], [5.623, 5.481, 17.412], [3.741, 7.744, 15.389], [2.427, 4.967, 17.339], [3.978, 8.44, 13.618], [7.348, 4.454, 16.709], [1.892, 1.311, 17.178], [1.698, 7.982, 16.959], [0.446, 3.159, 16.181], [7.465, 9.2, 12.567], [0.203, 0.649, 14.932], [6.185, 4.798, 20.876], [0.124, 5.924, 16.173], [7.86, 6.466, 16.217]]}, "structure_after_r2SCAN": {"cell_angstrom": [10.5, 10.5, 30.0], "elements": "O Si Si O O Si Si O O Si O O O O O O Si Si O O O O O Si O O O O O Si O O Si Si Si O O O O O Si O Si O O Si O Si O O O O O O Si Si Si O Si O Si O O O O O Si Si Si O O O O O Hf O O O O O Hf O Hf O Hf O O O O Hf O O O O O Hf O Hf Hf O Hf O O Hf Hf O O O O Hf O O Hf O O Hf Hf O Hf Hf O Hf Hf O O O Hf O O O O Hf O Hf O O Hf Hf O O O O O O O Ra O O O O Po O Po O O O Po Po Po Ra O Po O O O O", "tags": "1000100101101101111100110000111110100111001011001001100111001011001001112222122121212212112222211222212112121122122112121111112121122112221111111111111111111111111111", "positions_angstrom": [[2.049, 3.075, 11.038], [0.858, 0.258, 6.69], [0.683, 7.931, 6.342], [0.767, 7.976, 7.972], [7.395, 9.876, 16.485], [5.648, 7.048, 6.597], [1.409, 3.101, 6.755], [6.368, 5.211, 12.337], [6.904, 7.275, 5.544], [2.648, 2.13, 12.247], [10.158, 10.407, 11.81], [8.52, 2.298, 8.217], [2.169, 0.544, 12.189], [0.203, 1.723, 10.032], [2.857, 6.079, 8.062], [2.222, 2.679, 13.674], [0.987, 6.875, 11.959], [5.364, 1.093, 11.434], [8.718, 4.575, 11.483], [1.707, 9.219, 10.411], [10.346, 3.455, 6.497], [1.143, 9.414, 5.808], [4.09, 6.549, 12.807], [9.681, 0.56, 10.359], [4.306, 6.373, 5.941], [8.108, 4.556, 6.996], [7.948, 8.412, 7.629], [8.141, 2.042, 5.744], [5.831, 7.606, 11.284], [7.375, 2.37, 9.474], [0.1, 4.438, 9.779], [2.097, 6.491, 10.766], [5.205, 6.112, 11.713], [8.178, 8.204, 6.008], [5.083, 8.751, 10.378], [1.36, 10.481, 8.213], [1.685, 6.778, 5.814], [5.949, 1.719, 10.01], [6.38, 9.353, 9.605], [1.329, 8.402, 12.64], [8.206, 0.493, 6.298], [6.148, 6.028, 7.745], [7.351, 1.607, 14.116], [6.993, 0.261, 7.393], [4.229, 2.1, 11.946], [1.2, 9.824, 11.859], [1.627, 2.932, 8.342], [8.802, 3.104, 6.821], [9.84, 9.72, 9.442], [5.395, 8.51, 7.326], [6.852, 3.969, 9.247], [8.265, 1.332, 10.457], [3.914, 7.997, 9.568], [9.749, 0.4, 6.812], [2.838, 5.842, 6.468], [1.002, 3.088, 9.819], [9.49, 5.471, 10.388], [10.155, 6.829, 10.973], [6.639, 9.308, 8.061], [1.596, 1.596, 6.122], [7.779, 4.482, 12.819], [2.412, 4.269, 6.182], [4.637, 10.089, 11.167], [6.376, 0.778, 12.644], [9.667, 7.594, 5.819], [8.064, 9.692, 5.303], [3.268, 6.47, 9.639], [0.899, 9.18, 9.063], [7.376, 5.182, 8.313], [8.461, 5.971, 9.222], [7.478, 2.919, 13.096], [4.465, 5.577, 10.343], [5.254, 6.278, 22.928], [4.924, 8.027, 24.739], [3.776, 9.778, 24.313], [7.733, 4.528, 24.692], [1.659, 4.46, 21.068], [10.177, 8.03, 24.736], [7.776, 9.781, 22.733], [4.071, 5.695, 19.618], [1.112, 1.028, 23.206], [8.792, 7.816, 13.394], [6.369, 4.527, 23.214], [6.325, 0.087, 18.775], [3.779, 2.777, 24.31], [2.481, 4.533, 24.689], [8.729, 2.173, 19.788], [7.782, 6.272, 22.731], [6.49, 2.896, 18.079], [5.705, 0.898, 17.072], [5.252, 2.778, 22.92], [5.25, 9.78, 22.928], [10.503, 6.281, 22.923], [2.48, 1.028, 24.679], [10.176, 4.533, 24.739], [2.539, 9.775, 20.631], [6.465, 8.169, 21.053], [9.032, 6.278, 24.316], [6.367, 1.03, 23.218], [10.174, 1.024, 24.734], [9.03, 2.779, 24.321], [6.148, 8.545, 13.919], [2.526, 2.782, 22.726], [2.697, 2.558, 20.648], [5.363, 7.23, 19.621], [7.782, 2.778, 22.735], [8.25, 0.118, 13.944], [10.502, 2.782, 22.931], [1.113, 0.995, 21.03], [9.789, 6.668, 14.841], [10.496, 9.778, 22.918], [7.735, 8.028, 24.685], [9.367, 10.347, 15.859], [2.526, 9.775, 22.726], [2.531, 6.277, 22.726], [0.937, 4.558, 17.624], [10.199, 0.969, 19.453], [4.921, 1.032, 24.739], [7.303, 9.878, 20.372], [3.778, 6.277, 24.314], [1.504, 2.536, 18.829], [6.844, 2.768, 20.212], [2.345, 6.32, 20.583], [4.094, 2.234, 17.513], [1.145, 6.098, 18.978], [8.541, 5.089, 14.079], [1.117, 4.532, 23.212], [4.848, 8.009, 17.914], [2.483, 8.03, 24.683], [10.155, 0.599, 17.475], [1.243, 8.002, 21.073], [9.03, 9.777, 24.315], [7.733, 1.032, 24.694], [4.572, 4.164, 18.253], [9.224, 9.837, 19.967], [4.923, 4.524, 24.734], [1.116, 8.031, 23.208], [6.365, 8.029, 23.214], [3.667, 0.825, 20.708], [6.512, 1.044, 21.168], [7.308, 7.797, 18.705], [10.123, 8.524, 15.686], [3.993, -0.101, 16.566], [3.696, 8.118, 20.329], [6.165, 1.594, 15.213], [9.063, 6.379, 20.328], [4.487, 3.184, 19.994], [8.65, 2.021, 15.223], [1.918, 10.226, 18.708], [0.686, 6.054, 13.279], [10.693, 2.576, 14.395], [9.268, 4.488, 18.132], [6.644, 7.908, 16.812], [6.142, 5.443, 17.652], [4.093, 7.378, 15.431], [2.905, 4.674, 17.379], [4.139, 8.342, 13.808], [7.766, 4.406, 16.828], [2.337, 1.162, 17.222], [2.185, 7.895, 17.165], [0.806, 3.004, 16.212], [7.643, 9.182, 12.643], [0.467, 0.643, 14.719], [6.782, 4.578, 20.882], [0.523, 5.789, 16.138], [8.276, 6.41, 16.284]]}, "run_times": ["melt and quench of 2 cells with the learned potential PET-MAD, 64 runs (166 atoms): 2,063 to 6,003 s each on 4 vCPUs (AMD EPYC, Intel Xeon).", "r²SCAN relaxation, 128 runs (166 atoms): 557 to 3,109 s each on 16 vCPUs (AMD EPYC, Intel Xeon).", "HSE06 single point, 4 runs (166 atoms): 847 to 1,569 s each on 16 vCPUs (AMD EPYC, Intel Xeon)."]}